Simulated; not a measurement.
{"material": "amorphous SiO₂/largely crystalline HfO₂ with an oxide layer of Eu, at 3.6×10¹⁴ cations/cm²", "family": "thinner and thicker dipole layers between amorphous silica and largely crystalline hafnia", "design": {"dopant": "Eu", "codopant": null, "share": 50, "cations": 4}, "added_cations_1e14_per_cm2": {"Eu": 3.63}, "method": "Learned potentials made this structure. NEP89 quenched the two films, and PET-MAD relaxed them, and then, with every mass set to 25 u, melted the middle of the stack at 5000 K, held it at 3200 K for 4.5 ps, cooled it to 1400 K in 9 ps and then to 100 K, and relaxed it. r²SCAN in VASP at 420 eV (PAW, Γ point, dipole correction) then relaxed it for up to 12 steps, towards 0.12 eV/Å. Atoms tagged 0 stayed where the potentials put them, and those tagged 2 moved as one body. A threshold shift is the vacuum step of a blank, which is the same stack with a layer of HfO₂, less this stack's. The learned potential is poor for open 4f shells, so it melted Y in place of Eu, and only the DFT relaxation tells the two apart. There Eu is trivalent, with its 4f electrons held in the core, so their levels are left out of the gap. Our DFT code has no PAW file of Eu, Gd or Yb with 4f in the core, so VASP calculated these cells. The undoped ones are our DFT code's. The blank's layer has as many cations as this one. What HSE06 adds to the blank is taken from a blank with eight. No cell was tested for whether bonds still join the silica to the hafnia.", "check_against_measurements": "At this dose the method failed its check. With La, Al and Y, mean shifts from the blank were 0.165 V off, where predicting no shift gives 0.166, though the three came out in the measured order. From the stack with no layer, which wasn't the check's zero, they were 0.05 V off. The measured values were interpolated or scaled from other doses, and the other elements and quantities are unchecked at this one. No measured shift was compared for Eu.", "limits": "There is no silicon channel, gate metal or fixed charge, and the layer was put at the interface by hand. The potentials have no explicit long-range electrostatics. PET-MAD's energies favour large dipoles more than r²SCAN's do, so it probably exaggerates differences between layers. The slab's free faces can set its gap. The melt's height is fixed by an assumed volume for each oxide, which the added thickness mostly repeats.", "note": "This is one small glass. Its step scatters from glass to glass by 0.6 to 1.2 V, depending on the layer, so only the mean of many is a prediction. A state's shares are of its weight inside VASP's PAW spheres, and another division would give other shares.", "zero_of_the_shifts": "The blank only adds HfO₂ to HfO₂, which should shift nothing, yet its vacuum step lies 0.21 ± 0.05 V from that of the stack with no layer, for an unknown cause. So the zero of these shifts is unsure by about that much, and those from the blank were mostly more negative than the measured ones.", "threshold_shift_of_all_cells_V": {"mean": -0.26, "standard_error": 0.078, "cells": 127, "mean_from_the_stack_with_no_layer": -0.049}, "r2SCAN": {"vacuum_step_hafnia_less_silica_eV": -1.378, "slab_gap_eV": 4.558, "highest_filled_state_shares": {"Si": 0.0, "O": 0.95, "Hf": 0.05, "Eu": 0.0}, "lowest_empty_state_shares": {"Si": 0.0, "O": 0.15, "Hf": 0.85, "Eu": 0.0}, "threshold_shift_V": -0.837, "largest_force_left_eV_per_angstrom": 0.064, "dopants": {"Eu": {"effective_coordination_number": 4.82, "oxygen_bond_angstrom": 2.296, "share_of_its_oxygens_on_Si": 0.59, "share_of_its_oxygens_on_Hf": 0.53}}, "Si_O_Si_bridges": 43, "oxygens_on_one_Si": 10, "O_O_bonds": 0}, "structure_from_the_learned_potentials": {"cell_angstrom": [10.5, 10.5, 28.0], "elements": "Si O Si Si Si O O Si O O Si O O O O O Si O Si O O O O Si O Si Si O O O O Si O O O Si Si Si O O O Si Si Si Si O Si O O O O O O Si O O Si O O O O O O O O O Si O O Si O O Hf Hf O O O O Hf O Hf O O O O O O O Hf O O O O Hf Hf O O O Hf Hf O O Hf Hf O O O Hf O O O O O O O Hf Hf O Hf O O O O O O O O Hf O Hf O Hf Hf O O Hf O Hf O Hf O Hf Hf O Eu O O O Eu Eu O Eu O O", "tags": "0001010000011000011101010110001101000011101101101010110000110100111010112122212111221112112122221221222122112211222122111122111212112112212211111111111111", "positions_angstrom": [[4.517, 4.554, 6.231], [3.075, 4.313, 6.925], [4.161, 9.939, 6.248], [7.975, 8.279, 14.072], [8.043, 7.101, 6.314], [4.329, 0.894, 10.232], [4.951, 3.144, 5.575], [3.866, 0.668, 8.729], [1.1, 3.578, 8.591], [8.564, 9.489, 8.68], [5.426, 1.963, 6.592], [8.905, 0.696, 10.878], [9.355, 3.293, 10.48], [9.339, 2.092, 8.319], [1.422, 2.11, 6.484], [8.844, 5.83, 5.718], [1.598, 0.598, 7.065], [7.853, 9.346, 15.268], [5.256, 1.534, 11.404], [6.9, 9.524, 10.428], [9.036, 8.365, 6.376], [4.85, 5.404, 12.357], [6.899, 2.22, 7.157], [2.038, 7.513, 15.377], [2.257, 0.732, 8.543], [5.88, 6.287, 11.326], [8.505, 9.736, 10.264], [7.51, 6.721, 7.812], [4.508, 1.939, 7.946], [8.569, 0.456, 6.423], [1.04, 9.242, 12.505], [10.402, 8.123, 12.185], [5.689, 4.797, 7.338], [7.372, 9.14, 12.864], [2.621, 10.382, 6.029], [6.006, 6.187, 8.11], [9.541, 4.578, 6.433], [8.461, 1.982, 6.938], [5.406, 7.832, 11.746], [5.673, 6.085, 9.712], [9.481, 8.63, 10.957], [9.264, 9.726, 7.212], [3.876, 4.151, 12.784], [1.369, 10.016, 13.892], [1.624, 3.633, 7.038], [4.377, 2.738, 12.109], [8.367, 2.185, 11.306], [5.227, 0.574, 5.777], [7.33, 5.816, 11.768], [0.638, 4.596, 6.174], [2.319, 4.537, 12.392], [5.017, 7.252, 7.39], [9.303, 10.476, 16.935], [6.161, 9.279, 11.839], [9.304, 4.631, 8.067], [4.519, 5.859, 5.24], [5.155, 7.275, 5.763], [0.322, 10.137, 7.257], [6.989, 4.324, 15.177], [1.122, 8.842, 15.056], [6.736, 7.377, 5.379], [1.982, 4.719, 17.146], [4.384, 8.617, 5.342], [4.37, 9.854, 7.888], [9.465, 7.849, 13.513], [0.713, 6.738, 11.888], [1.18, 5.601, 12.979], [8.979, 3.137, 5.916], [1.917, 6.394, 14.233], [10.008, 3.449, 8.952], [5.418, 0.164, 12.299], [10.404, 4.836, 13.501], [3.768, 2.869, 21.24], [1.92, 6.279, 18.652], [9.011, 1.458, 20.754], [3.77, 1.497, 22.714], [2.021, 3.987, 20.937], [3.935, 0.052, 18.863], [0.269, 2.872, 21.235], [7.291, 2.576, 19.114], [5.665, 1.193, 18.626], [3.618, 7.803, 15.592], [5.516, 1.458, 20.754], [3.766, 6.756, 22.685], [3.724, 5.292, 18.965], [0.348, 7.856, 19.091], [8.632, 2.454, 16.98], [2.023, 9.243, 20.926], [5.501, 6.478, 18.626], [5.634, 10.295, 16.998], [7.268, 4.317, 22.758], [0.201, 5.307, 18.916], [3.765, 4.314, 22.76], [0.272, 8.127, 21.206], [5.516, 5.465, 22.323], [9.017, 3.984, 20.943], [0.192, 2.899, 15.518], [3.774, 9.553, 22.744], [9.021, 0.202, 22.331], [0.276, 9.092, 17.453], [5.516, 3.985, 20.948], [0.27, 4.317, 22.752], [7.271, 8.123, 21.21], [3.761, 3.757, 17.572], [0.268, 6.757, 22.678], [5.514, 6.712, 20.732], [3.734, 2.562, 19.16], [8.964, 6.424, 18.612], [5.526, 9.241, 20.929], [2.021, 6.716, 20.727], [7.398, 0.024, 18.755], [5.5, 2.608, 17.188], [7.266, 1.499, 22.715], [0.273, 9.554, 22.744], [0.27, 1.498, 22.705], [9.049, 1.234, 18.619], [3.772, 8.124, 21.207], [7.266, 6.757, 22.686], [7.165, 3.91, 17.156], [3.77, 7.839, 18.865], [3.854, 3.997, 14.407], [1.439, 7.266, 16.878], [9.012, 6.713, 20.728], [7.275, 9.554, 22.749], [9.026, 5.028, 17.039], [2.75, 0.29, 14.088], [2.16, 9.914, 17.226], [2.02, 5.465, 22.316], [0.332, 0.052, 18.904], [7.266, 2.87, 21.241], [0.259, 2.579, 18.875], [7.388, 9.095, 17.263], [9.018, 5.464, 22.318], [9.07, 7.855, 17.203], [7.175, 5.311, 18.69], [5.523, 0.202, 22.333], [2.024, 1.46, 20.752], [0.118, 3.845, 17.28], [9.021, 9.242, 20.926], [2.024, 0.203, 22.33], [7.201, 6.892, 14.372], [2.162, 1.023, 18.624], [4.052, 9.107, 17.29], [5.781, 7.714, 16.984], [9.05, 1.438, 15.008], [5.226, 5.139, 16.99], [8.463, 2.544, 12.899], [7.244, 7.834, 19.072], [8.29, 4.889, 13.454], [2.111, 2.254, 14.765], [2.528, 2.147, 16.922], [5.336, 6.02, 15.039], [0.28, 0.677, 14.146], [6.719, 2.154, 10.965]]}, "structure_after_r2SCAN": {"cell_angstrom": [10.5, 10.5, 28.0], "elements": "Si O Si Si Si O O Si O O Si O O O O O Si O Si O O O O Si O Si Si O O O O Si O O O Si Si Si O O O Si Si Si Si O Si O O O O O O Si O O Si O O O O O O O O O Si O O Si O O Hf Hf O O O O Hf O Hf O O O O O O O Hf O O O O Hf Hf O O O Hf Hf O O Hf Hf O O O Hf O O O O O O O Hf Hf O Hf O O O O O O O O Hf O Hf O Hf Hf O O Hf O Hf O Hf O Hf Hf O Eu O O O Eu Eu O Eu O O", "tags": "0001010000011000011101010110001101000011101101101010110000110100111010112122212111221112112122221221222122112211222122111122111212112112212211111111111111", "positions_angstrom": [[4.517, 4.554, 6.231], [3.075, 4.313, 6.925], [4.161, 9.939, 6.248], [8.341, 8.197, 13.962], [8.043, 7.101, 6.314], [4.412, 0.824, 10.22], [4.951, 3.144, 5.575], [3.866, 0.668, 8.729], [1.1, 3.578, 8.591], [8.564, 9.489, 8.68], [5.426, 1.963, 6.592], [9.045, 0.595, 10.862], [9.412, 3.258, 10.486], [9.339, 2.092, 8.319], [1.422, 2.11, 6.484], [8.844, 5.83, 5.718], [1.598, 0.598, 7.065], [8.294, 9.27, 15.151], [5.394, 1.411, 11.374], [7.039, 9.369, 10.448], [9.036, 8.365, 6.376], [5.221, 5.262, 12.326], [6.899, 2.22, 7.157], [2.424, 7.442, 15.184], [2.257, 0.732, 8.543], [6.113, 6.251, 11.288], [8.634, 9.634, 10.262], [7.51, 6.721, 7.812], [4.508, 1.939, 7.946], [8.569, 0.456, 6.423], [1.38, 9.085, 12.27], [10.696, 8.011, 11.983], [5.689, 4.797, 7.338], [7.612, 9.068, 12.828], [2.621, 10.382, 6.029], [6.006, 6.187, 8.11], [9.541, 4.578, 6.433], [8.461, 1.982, 6.938], [5.574, 7.732, 11.849], [5.722, 6.08, 9.712], [9.711, 8.546, 10.818], [9.264, 9.726, 7.212], [4.167, 4.079, 12.72], [1.702, 9.877, 13.652], [1.624, 3.633, 7.038], [4.554, 2.606, 12.124], [8.488, 2.074, 11.27], [5.227, 0.574, 5.777], [7.616, 5.871, 11.607], [0.638, 4.596, 6.174], [2.669, 4.503, 12.209], [5.017, 7.252, 7.39], [9.728, 10.337, 16.808], [6.338, 9.174, 11.876], [9.304, 4.631, 8.067], [4.519, 5.859, 5.24], [5.155, 7.275, 5.763], [0.322, 10.137, 7.257], [7.403, 4.191, 15.025], [1.474, 8.745, 14.867], [6.736, 7.377, 5.379], [2.398, 4.56, 16.971], [4.384, 8.617, 5.342], [4.37, 9.854, 7.888], [9.798, 7.778, 13.336], [0.954, 6.594, 11.689], [1.516, 5.528, 12.813], [8.979, 3.137, 5.916], [2.302, 6.367, 13.997], [10.008, 3.449, 8.952], [5.599, 0.065, 12.282], [10.806, 4.709, 13.408], [4.216, 2.704, 21.025], [2.346, 6.121, 18.449], [9.459, 1.293, 20.54], [4.218, 1.332, 22.499], [2.469, 3.822, 20.723], [4.372, -0.089, 18.666], [0.717, 2.707, 21.02], [7.714, 2.434, 18.931], [6.098, 1.066, 18.432], [4.003, 7.744, 15.405], [5.965, 1.293, 20.539], [4.214, 6.592, 22.47], [4.151, 5.144, 18.759], [0.801, 7.703, 18.891], [9.059, 2.343, 16.848], [2.471, 9.079, 20.711], [5.918, 6.326, 18.436], [6.075, 10.163, 16.834], [7.717, 4.152, 22.544], [0.625, 5.165, 18.715], [4.213, 4.15, 22.545], [0.72, 7.962, 20.991], [5.965, 5.3, 22.109], [9.465, 3.819, 20.728], [0.598, 2.71, 15.384], [4.222, 9.388, 22.529], [9.469, 0.037, 22.117], [0.704, 8.963, 17.288], [5.964, 3.82, 20.733], [0.719, 4.152, 22.538], [7.719, 7.958, 20.995], [4.19, 3.611, 17.368], [0.716, 6.592, 22.463], [5.962, 6.547, 20.517], [4.179, 2.415, 18.952], [9.402, 6.28, 18.407], [5.974, 9.076, 20.714], [2.469, 6.552, 20.513], [7.83, -0.103, 18.589], [5.942, 2.479, 17.003], [7.714, 1.334, 22.5], [0.721, 9.39, 22.529], [0.718, 1.333, 22.49], [9.488, 1.098, 18.443], [4.221, 7.959, 20.993], [7.714, 6.592, 22.472], [7.59, 3.793, 16.976], [4.204, 7.689, 18.678], [4.145, 3.96, 14.339], [1.854, 7.125, 16.679], [9.461, 6.548, 20.514], [7.723, 9.389, 22.534], [9.455, 4.904, 16.846], [3.104, 0.108, 13.829], [2.589, 9.767, 17.046], [2.468, 5.3, 22.102], [0.778, -0.089, 18.726], [7.714, 2.706, 21.026], [0.7, 2.433, 18.687], [7.817, 8.968, 17.134], [9.466, 5.3, 22.104], [9.503, 7.734, 17.033], [7.609, 5.19, 18.492], [5.972, 0.038, 22.118], [2.472, 1.296, 20.538], [0.529, 3.705, 17.104], [9.469, 9.077, 20.712], [2.472, 0.038, 22.115], [7.612, 6.804, 14.297], [2.599, 0.875, 18.427], [4.484, 8.985, 17.136], [6.178, 7.596, 16.818], [9.36, 1.279, 14.846], [5.655, 4.999, 16.826], [8.651, 2.424, 12.846], [7.683, 7.693, 18.873], [8.644, 4.817, 13.275], [2.515, 2.104, 14.554], [2.984, 1.985, 16.736], [5.666, 5.989, 14.888], [0.614, 0.538, 13.882], [6.849, 2.045, 10.933]]}, "run_times": ["melt and quench of 2 cells with the learned potential PET-MAD, 64 runs (154 atoms): 1,886 to 5,614 s each on 4 vCPUs (AMD EPYC, Intel Xeon).", "r²SCAN relaxation in VASP, 127 runs (154 atoms): 874 to 3,984 s each on 16 vCPUs (AMD EPYC, Intel Xeon).", "HSE06 single point in VASP, 4 runs (154 atoms): 1,485 to 1,872 s each on 16 vCPUs (AMD EPYC, Intel Xeon)."]}